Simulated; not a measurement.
{"series": "Permittivity and gap: rutile TiO₂ with 2 Sc for Ti and 1 O vacancy in 8 formula units, in the lowest arrangement found, as a (hkl) film clamped to the lattice of MoO₂", "what_changes": "the film's plane", "about": "These values are gathered from the members' own records, and the series may have further members that aren't given here. A pair of members is compared in the methods that have both. The methods disagree on it if two put it in opposite orders, each by more than any stated margin, and it's otherwise too close to tell if one is within that margin. Signs are counted likewise. A percentage is null where the mean size is within the margin. Agreement between methods doesn't show that they're right.", "quantities": [{"quantity": "1000 over the static permittivity normal to the film", "methods_and_checks": ["DFT in VASP at 0 K, in small ordered cells, from structures that the learned potential PET-MAD proposed. Each functional has its own relaxations. A ferroelectric cell's permittivity is that of one frozen domain. So a dopant or strain that makes it more polar can lower it here, and yet raise it at room temperature, by bringing the Curie point nearer. No such permittivity has a check against measurements. Of the checks against measurements that bear on such cells, r²SCAN+rVV10 passed 1 and missed 4, as the members' records say. It missed the check of changes with doping and alloying. A doped cell is one arrangement in one shape of cell, either of which can decide the sign of a change. Undoped rutile TiO₂ is much too soft here. Its permittivity in r²SCAN+rVV10 is about 270 along a and 440 along c, against a measured 90 and 167 at room temperature, and 115 and 251 at 4 K (Samara and Peercy). So it probably turns polar too readily with strain or dopants. In PBEsol even the stress-free crystal distorts, by its vibration at (½, ½, ¼), which the real one doesn't."], "members": [{"member": "(101)", "note": "As the cell repeats, its added Sc atoms form endless sheets of sites under 4.7 Å apart. By formal charges, its ions' shifts give a polarisation in µC/cm² of 8.3 in r²SCAN+rVV10, 8.2 in PBEsol and 7.4 in the LDA. Since the film keeps the shear of its dopants' order, lengths in its plane differ by up to 2.7% in r²SCAN+rVV10 from those of an unsheared film on that electrode, whose permittivity could differ by tens of percent. Its own record lists a doubt.", "r²SCAN+rVV10": 26.7, "PBEsol": 25.3, "LDA": 27.4}, {"member": "(110)", "note": "As the cell repeats, its added Sc atoms form endless sheets of sites under 4.7 Å apart. By formal charges, its ions' shifts give a polarisation in µC/cm² of 4 in r²SCAN+rVV10, 4.4 in PBEsol and 3.5 in the LDA. Since the film keeps the shear of its dopants' order, lengths in its plane differ by up to 3.1% in r²SCAN+rVV10 from those of an unsheared film on that electrode, whose permittivity could differ by tens of percent. Its own record lists a doubt.", "r²SCAN+rVV10": 96.1, "PBEsol": 98.8, "LDA": 93.8}], "agreement": {"margin": 0.8, "all methods": {"on_each_member's_sign": {"agree": 2, "disagree": 0}, "on_each_pair's_order": {"agree": 1, "disagree": 0}}, "PBEsol against r²SCAN+rVV10": {"on_each_member's_sign": {"agree": 2, "disagree": 0}, "on_each_pair's_order": {"agree": 1, "disagree": 0}, "mean_difference": 0.65, "mean_absolute_difference_as_percent_of_the_mean_size": 3.3, "mean_absolute_difference_in_changes_between_members_as_percent_of_their_mean_size": 5.9}, "LDA against r²SCAN+rVV10": {"on_each_member's_sign": {"agree": 2, "disagree": 0}, "on_each_pair's_order": {"agree": 1, "disagree": 0}, "mean_difference": -0.8, "mean_absolute_difference_as_percent_of_the_mean_size": 2.4, "mean_absolute_difference_in_changes_between_members_as_percent_of_their_mean_size": 4.3}}}, {"quantity": "1000 over the mean static permittivity", "methods_and_checks": ["DFT in VASP at 0 K, in small ordered cells, from structures that the learned potential PET-MAD proposed. Each functional has its own relaxations. A ferroelectric cell's permittivity is that of one frozen domain. So a dopant or strain that makes it more polar can lower it here, and yet raise it at room temperature, by bringing the Curie point nearer. No such permittivity has a check against measurements. Of the checks against measurements that bear on such cells, r²SCAN+rVV10 passed 1 and missed 4, as the members' records say. It missed the check of changes with doping and alloying. A doped cell is one arrangement in one shape of cell, either of which can decide the sign of a change. Undoped rutile TiO₂ is much too soft here. Its permittivity in r²SCAN+rVV10 is about 270 along a and 440 along c, against a measured 90 and 167 at room temperature, and 115 and 251 at 4 K (Samara and Peercy). So it probably turns polar too readily with strain or dopants. In PBEsol even the stress-free crystal distorts, by its vibration at (½, ½, ¼), which the real one doesn't."], "members": [{"member": "(101)", "note": "As the cell repeats, its added Sc atoms form endless sheets of sites under 4.7 Å apart. By formal charges, its ions' shifts give a polarisation in µC/cm² of 8.3 in r²SCAN+rVV10, 8.2 in PBEsol and 7.4 in the LDA. Since the film keeps the shear of its dopants' order, lengths in its plane differ by up to 2.7% in r²SCAN+rVV10 from those of an unsheared film on that electrode, whose permittivity could differ by tens of percent. Its own record lists a doubt.", "r²SCAN+rVV10": 23.0, "PBEsol": 21.9, "LDA": 23.7}, {"member": "(110)", "note": "As the cell repeats, its added Sc atoms form endless sheets of sites under 4.7 Å apart. By formal charges, its ions' shifts give a polarisation in µC/cm² of 4 in r²SCAN+rVV10, 4.4 in PBEsol and 3.5 in the LDA. Since the film keeps the shear of its dopants' order, lengths in its plane differ by up to 3.1% in r²SCAN+rVV10 from those of an unsheared film on that electrode, whose permittivity could differ by tens of percent. Its own record lists a doubt.", "r²SCAN+rVV10": 35.3, "PBEsol": 36.6, "LDA": 34.6}], "agreement": {"margin": 0.5, "all methods": {"on_each_member's_sign": {"agree": 2, "disagree": 0}, "on_each_pair's_order": {"agree": 1, "disagree": 0}}, "PBEsol against r²SCAN+rVV10": {"on_each_member's_sign": {"agree": 2, "disagree": 0}, "on_each_pair's_order": {"agree": 1, "disagree": 0}, "mean_difference": 0.1, "mean_absolute_difference_as_percent_of_the_mean_size": 4.1, "mean_absolute_difference_in_changes_between_members_as_percent_of_their_mean_size": 19.5}, "LDA against r²SCAN+rVV10": {"on_each_member's_sign": {"agree": 2, "disagree": 0}, "on_each_pair's_order": {"agree": 1, "disagree": 0}, "mean_difference": 0.0, "mean_absolute_difference_as_percent_of_the_mean_size": 2.4, "mean_absolute_difference_in_changes_between_members_as_percent_of_their_mean_size": 11.4}}}, {"quantity": "the permittivity between fields of ±1 MV/cm normal to the film", "methods_and_checks": ["DFT in VASP at 0 K, in small ordered cells, from structures that the learned potential PET-MAD proposed. Each functional has its own relaxations. Of the checks against measurements that bear on such cells, r²SCAN+rVV10 passed none and missed 1, as the members' records say. A doped cell is one arrangement in one shape of cell, either of which can decide the sign of a change."], "members": [{"member": "(101)", "note": "As the cell repeats, its added Sc atoms form endless sheets of sites under 4.7 Å apart. Since the film keeps the shear of its dopants' order, lengths in its plane differ by up to 2.7% in r²SCAN+rVV10 from those of an unsheared film on that electrode, whose permittivity could differ by tens of percent. Its own record lists a doubt.", "r²SCAN+rVV10": 37.4, "PBEsol": 39.4, "LDA": 36.3}, {"member": "(110)", "note": "As the cell repeats, its added Sc atoms form endless sheets of sites under 4.7 Å apart. Since the film keeps the shear of its dopants' order, lengths in its plane differ by up to 3.1% in r²SCAN+rVV10 from those of an unsheared film on that electrode, whose permittivity could differ by tens of percent. Its own record lists a doubt.", "r²SCAN+rVV10": 10.4, "PBEsol": 10.1, "LDA": 10.6}], "agreement": {"margin": 1.1, "all methods": {"on_each_member's_sign": {"agree": 2, "disagree": 0}, "on_each_pair's_order": {"agree": 1, "disagree": 0}}, "PBEsol against r²SCAN+rVV10": {"on_each_member's_sign": {"agree": 2, "disagree": 0}, "on_each_pair's_order": {"agree": 1, "disagree": 0}, "mean_difference": 0.85, "mean_absolute_difference_as_percent_of_the_mean_size": 4.8, "mean_absolute_difference_in_changes_between_members_as_percent_of_their_mean_size": 8.5}, "LDA against r²SCAN+rVV10": {"on_each_member's_sign": {"agree": 2, "disagree": 0}, "on_each_pair's_order": {"agree": 1, "disagree": 0}, "mean_difference": -0.45, "mean_absolute_difference_as_percent_of_the_mean_size": 2.7, "mean_absolute_difference_in_changes_between_members_as_percent_of_their_mean_size": 4.8}}}, {"quantity": "the gap, in eV", "methods_and_checks": ["DFT in VASP at 0 K, in small ordered cells, from structures that the learned potential PET-MAD proposed. Each functional has its own relaxations, but for the hybrids and any G₀W₀, which are on the r²SCAN+rVV10 structures. Of the checks against measurements that bear on such cells, HSE06 passed 1 and missed none, as the members' records say. A doped cell is one arrangement in one shape of cell, either of which can decide the sign of a change."], "members": [{"member": "(101)", "note": "As the cell repeats, its added Sc atoms form endless sheets of sites under 4.7 Å apart. Since the film keeps the shear of its dopants' order, lengths in its plane differ by up to 2.7% in r²SCAN+rVV10 from those of an unsheared film on that electrode, whose permittivity could differ by tens of percent. Its own record lists a doubt.", "r²SCAN+rVV10": 2.75, "PBEsol": 2.4, "LDA": 2.34, "HSE06": 3.99, "dielectric-dependent hybrid": 3.97}, {"member": "(110)", "note": "As the cell repeats, its added Sc atoms form endless sheets of sites under 4.7 Å apart. Since the film keeps the shear of its dopants' order, lengths in its plane differ by up to 3.1% in r²SCAN+rVV10 from those of an unsheared film on that electrode, whose permittivity could differ by tens of percent. Its own record lists a doubt.", "r²SCAN+rVV10": 2.98, "PBEsol": 2.63, "LDA": 2.54, "HSE06": 4.2, "dielectric-dependent hybrid": 4.32}], "agreement": {"margin": 0.02, "all methods": {"on_each_member's_sign": {"agree": 2, "disagree": 0}, "on_each_pair's_order": {"agree": 1, "disagree": 0}}, "PBEsol against r²SCAN+rVV10": {"on_each_member's_sign": {"agree": 2, "disagree": 0}, "on_each_pair's_order": {"agree": 1, "disagree": 0}, "mean_difference": -0.35, "mean_absolute_difference_as_percent_of_the_mean_size": 12.2, "mean_absolute_difference_in_changes_between_members_as_percent_of_their_mean_size": 0.0}, "LDA against r²SCAN+rVV10": {"on_each_member's_sign": {"agree": 2, "disagree": 0}, "on_each_pair's_order": {"agree": 1, "disagree": 0}, "mean_difference": -0.425, "mean_absolute_difference_as_percent_of_the_mean_size": 14.8, "mean_absolute_difference_in_changes_between_members_as_percent_of_their_mean_size": 13.0}, "HSE06 against r²SCAN+rVV10": {"on_each_member's_sign": {"agree": 2, "disagree": 0}, "on_each_pair's_order": {"agree": 1, "disagree": 0}, "mean_difference": 1.23, "mean_absolute_difference_as_percent_of_the_mean_size": 42.9, "mean_absolute_difference_in_changes_between_members_as_percent_of_their_mean_size": 8.7}, "dielectric-dependent hybrid against r²SCAN+rVV10": {"on_each_member's_sign": {"agree": 2, "disagree": 0}, "on_each_pair's_order": {"agree": 1, "disagree": 0}, "mean_difference": 1.28, "mean_absolute_difference_as_percent_of_the_mean_size": 44.7, "mean_absolute_difference_in_changes_between_members_as_percent_of_their_mean_size": 52.2}}}]}